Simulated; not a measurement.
{"formula": "TiGa2", "space_group": "I4_1/amd", "property": "electron–phonon coupling and superconductivity", "method": {"name": "Harmonic phonons and their coupling to the electrons by linear response in r²SCAN, without spin–orbit coupling, and then the isotropic Eliashberg equations, with an assumed μ* of 0.13, the conventional value (arXiv:cond-mat/9604124), which we take at the phonons' root mean square energy", "program": "dft", "known_error": "In our tests on 39 superconductors it gave 0.3 to 5.5 times the measured transition temperature, and typically 1.3 times, on 20 its λ was typically 1.5 times the value inferred from experiment, and a few metals that hardly superconduct, or don't, got transitions of up to 12 K."}, "notes": ["The mesh of phonons stands for a supercell 12 Å wide. The electrons' smearing of 0.4 eV, with which the phonons were calculated, can hide a weak charge-density wave. For the sums over the Fermi surface, the phonons and their coupling were interpolated onto a much denser mesh.", "A transition temperature of zero means that none was found down to 0.1 K."], "caution": "Some of these results are doubtful; see the notes after them.", "structure": {"origin_choice": 2, "cell": {"a": 3.904, "c": 24.231}, "sites": [["Ti", "8e", 0, 0.25, 0.299], ["Ga", "8e", 0, 0.25, 0.1245], ["Ga", "8e", 0, 0.25, 0.7865]], "relaxed_in": "r²SCAN", "starting_structure": "a calculated one from the Materials Project"}, "values": {"electron_phonon_coupling_lambda": 0.21, "lambda_by_the_element_that_moves": {"Ti": 0.08, "Ga": 0.13}, "three_lowest_branches_share_of_lambda_percent": 11, "most_strongly_coupled_share_of_the_zone_that_gives_half_of_lambda_percent": 45, "superconducting_temperature_K": 0.0, "superconducting_temperature_at_other_mu_star_K": {"0.10": 0, "0.16": 0}, "superconducting_temperature_anisotropic_K": 0.0, "sommerfeld_coefficient_with_phonon_enhancement_mJ_per_K2_per_mol_of_formula_units": 2.5, "states_of_both_spins_at_fermi_level_per_eV_per_atom": 0.29, "plasma_energy_eV": 3.5, "root_mean_square_fermi_speed_1e6_m_per_s": 0.49, "coupling_weighted_logarithmic_mean_phonon_energy_meV": 21, "coupling_weighted_root_mean_square_phonon_energy_meV": 24, "lambda_times_mean_square_phonon_energy_meV2": 130, "phonon_energy_below_which_half_of_lambda_lies_meV": 21, "highest_phonon_energy_meV": 37}, "ground_state": {"method": "r²SCAN", "program": "dft", "energy_above_hull_meV_per_atom": 0, "magnetic_order": "none"}, "notes_on_the_results": {"notes": ["The density of states is averaged over much less than 0.1 eV, and a mean over that range differs from it.", "With an eighth of the points on the mesh for the Fermi surface, λ comes out within 1%. The full mesh's density of states is within 3% of the converged one. The phonons' own mesh wasn't refined. The phonons were calculated directly at none of the wavevectors that would double the primitive cell, so an instability there could be missed."]}, "run_times": {"this_property": ["r²SCAN single point, 2 runs (12 atoms): 5 s (49 k-points) and 18 s (484 k-points) on 4 vCPUs (Intel Xeon).", "r²SCAN relaxation (12 atoms, 200 k-points, 2 steps): 7 s on 16 vCPUs (Intel Xeon).", "r²SCAN DFPT electron–phonon coupling with its ground state, Boltzmann resistivity and Eliashberg equations (12 atoms, 243 k-points, 9-point q-mesh, 4,608-point fine k- and q-mesh): 41 min on 60 vCPUs (AMD EPYC).", "Together these used 41 vCPU-hours."]}}